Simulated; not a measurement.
{"formula": "Ba2LaRh9", "space_group": "R-3m", "property": "orbital make-up of the electronic states", "method": {"name": "r²SCAN, with Löwdin's projections of the states", "program": "our DFT code", "known_error": "In our tests on 61 crystals, our DFT code and VASP agreed within 0.05 eV on a centre and 1 point on a share nine times in ten, but another choice of orbitals often changes a share by 10 to 60% of itself, and typically moves a centre by 0.1 eV, or by 0.3 for an early metal's d and 0.7 for a metal's p."}, "notes": ["Our DFT code projects the states on free atoms' orbitals, made orthogonal by Löwdin's method, and our own script averages over energy, so counts and shares are approximate.", "A shell's centre is the mean energy of the middle 80% of its filled states, over all its element's atoms, and its marks are the means around their 10% and 90% points. Its count includes its share of the bonds, so a formally empty shell has one too.", "Energies are from the Fermi level, and states are counted down to −12 eV, or −17 for Ba 5p and La 5d. A shell may have gaps between its marks, so its centre is a mean and needn't be a level. Weight in a distant band can pull a mark far out, and the centre too.", "Densities of states are of both spins, and are converged to about 5%, except beside narrow peaks and in dips. Those at the Fermi level are averaged over about 0.1 eV, so beside a steep edge they take in its tail.", "The rest of the states lies in shells that aren't named, such as most elements' outer s, or in no orbital, as between the atoms. Most metals' empty p shells aren't projected on, so their neighbours' counts and shares take in part of that weight.", "The empty d shell of Ba is projected on for the shares, and not for the counts.", "The d shells of Ba and La are wide enough to take in part of the neighbours' states, so their weight in the filled states and at the Fermi level can be too high.", "The f shell of La is empty in the free atom, so its count is mixed in from other states, and its weight in the filled states and at the Fermi level depends much on the projection.", "These states are calculated without spin–orbit coupling, which would split Ba 5p."], "values": {"filled_shells": {"Ba 5p": {"electrons_per_atom": 5.9, "centre_eV": -12.76, "lower_mark_eV": -13.5, "upper_mark_eV": -11.1}, "La 5d": {"electrons_per_atom": 2.0, "centre_eV": -2.55, "lower_mark_eV": -4.4, "upper_mark_eV": -0.6}, "La 4f": {"electrons_per_atom": 0.2, "centre_eV": -1.66, "lower_mark_eV": -3.9, "upper_mark_eV": -0.3}, "Rh 4d": {"electrons_per_atom": 8.3, "centre_eV": -2.2, "lower_mark_eV": -4.2, "upper_mark_eV": -0.5}}, "states_at_the_fermi_level_per_eV_per_atom": 0.92, "mean_states_per_eV_per_atom_in_ranges_from_the_fermi_level": {"−1.5 to 0 eV": 1.74, "−0.3 to 0 eV": 1.19, "0 to 0.3 eV": 0.9, "0 to 1.5 eV": 0.65}, "shares_at_the_fermi_level_percent": {"Rh 4d": 84, "Ba 5d": 4, "La 5d": 3, "La 4f": 1, "the rest": 9}, "states_at_the_fermi_level_per_eV_per_atom_of_its_element": {"Ba 5d": 0.2, "La 5d": 0.3, "La 4f": 0.062, "Rh 4d": 1.02}}, "structure": {"cell": {"a": 5.401, "c": 26.91}, "sites": [["Ba", "6c", 0, 0, 0.1414], ["La", "3a", 0, 0, 0], ["Rh", "3b", 0, 0, 0.5], ["Rh", "6c", 0, 0, 0.3315], ["Rh", "18h", 0.1627, 0.8373, 0.4107]], "relaxed_in": "r²SCAN", "starting_structure": "a calculated one from the Alexandria database"}, "ground_state": {"method": "r²SCAN", "program": "our DFT code", "energy_above_hull_meV_per_atom": 49, "magnetic_order": "none"}, "notes_on_the_results": {"notes": ["Within 1.5 eV of the Fermi level the density of states, per eV and atom and averaged over about 0.1 eV, is highest (2.23) at −0.70 eV. Within 1.5 eV of the Fermi level it is lowest (0.32) at the upper end of that range."]}, "run_times": {"this_property": ["Our DFT code, r²SCAN single point with density of states, 2 runs (12 atoms, 8×8×8 k-mesh, 14×14×14 k-mesh for the density of states): 32 to 60 s each on 16 vCPUs.", "Of these, the runs added for the analysis of the shells (methods run: r²SCAN) used 8.5 vCPU-minutes.", "Of these, the runs added for the analysis of the Fermi level (methods run: r²SCAN) used 16 vCPU-minutes.", "A calculation may also rest on runs that weren't added for it."]}}